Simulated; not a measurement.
{"formula": "Mg2HfZr4", "space_group": "Cmmm", "property": "optical response and colour of a metal", "method": {"name": "r²SCAN", "program": "dft", "known_error": "In our tests on 21 metals, its reflectance near 633 nm missed the measured one by 4 percentage points in the median, but by 19 to 28 in copper, TiN and AuAl₂, and in an earlier test by 38 in VN."}, "notes": ["The spectrum is that of independent particles, without local fields or spin–orbit coupling. The free electrons' damping isn't calculated, but taken as 0.1 eV. The transitions between bands are smeared by 0.1 eV, and their lifetimes, which would smooth peaks and dips, are left out.", "A reflectance is a flat surface's at normal incidence, and the colour is that of its mirror reflection in daylight. They and ε are means over polarisations. The film is free-standing and has that mean ε, and the sunlight is AM1.5G. The sphere is far smaller than the wavelength, and a value for a range is a mean over photon energy.", "The lowest plasmon is taken as the first energy at which ε₁ rises through zero with an ε₂ under 2, or under 5 if that zero is sharp. The strongest peak of energy loss can lie far higher. Over 8 eV ε₁ often grazes zero, so the plasmon can be many eV wide, and another zero could have counted. Its energy hasn't been tested against measurement."], "values": {"unscreened_plasma_energy_of_free_electrons_eV": 3.48, "least_unscreened_plasma_energy_over_polarisations_eV": 2.34, "polarisation_of_plasmon_and_onset": "along c", "lowest_plasmon_eV": 15.45, "interband_onset_eV": null, "reflectance_percent": {"450 nm": 59, "550 nm": 61, "633 nm": 64, "650 nm": 64}, "permittivity_at_633_nm": {"ε1": -8.9, "ε2": 21}, "interband_ε2": {"0.5 eV": 90, "0.75 eV": 75, "1 eV": 58, "1.25 eV": 40, "1.5 eV": 29, "2 eV": 21, "3 eV": 12, "5 eV": 5.7}, "plasmonic_quality_−ε1/ε2_at_633_nm": 0.42, "colour_CIELAB": {"L*": 83, "a*": 2, "b*": 3, "C*": 4}, "sunlight_absorbed_by_an_opaque_piece_percent": 34, "daylight_through_a_10_nm_film_percent": 23, "width_of_hyperbolic_range_eV": 0.0, "absorption_of_a_small_sphere_in_water_um2_per_um3": {"400 to 700 nm": 16, "700 to 1350 nm": 3.9}, "mean_interband_ε2_from_800_to_2500_nm": 56}, "structure": {"cell": {"a": 3.137, "b": 33.626, "c": 3.119}, "sites": [["Mg", "4i", 0, 0.2087, 0], ["Hf", "2c", 0.5, 0, 0.5], ["Zr", "4i", 0, 0.0678, 0], ["Zr", "4j", 0, 0.3639, 0.5]], "relaxed_in": "r²SCAN", "starting_structure": "a calculated one from the Alexandria database"}, "ground_state": {"method": "r²SCAN", "program": "dft", "energy_above_hull_meV_per_atom": 99, "magnetic_order": "none"}, "notes_on_the_results": {"notes": ["The free electrons' plasma energy is 3.48 eV (3.9 along a, 2.3 along b and 4.0 along c). The plasmon is given for light polarised along c, where the crystal conducts best. That polarisation's ε₁ first rises through zero at 0.70 eV, but with an ε₂ of 66 that is too damped to count as a plasmon. The lowest zero that is sharp, or has little loss, is the plasmon at 15.45 eV.", "For light polarised along c, the ε₂ of the transitions between bands is already over 1 at 0.3 eV, the lowest energy that is looked at, so no onset is given. A clear window, in which it stays under 1 just above the plasmon, is looked for only where the plasmon lies under 5 eV.", "At 633 nm, depending on the polarisation, it reflects 62% along a, 65% along b and 65% along c, a contrast of 4 points by the unrounded values.", "The absorption of a small sphere of it in water has no strong, clear peak between 0.5 and 5 eV, but rises to 88 μm² per μm³ by 5 eV. The sphere's plasmon needs ε₁ near −3.5 and a small ε₂.", "From 0.3 eV, the lowest energy that is looked at, to 0.55 eV, ε₁ is negative for one polarisation and positive for another, and that is the widest of several such stretches. But to count as hyperbolic it has to be larger in size than ε₂ in both, and no such range is 0.05 eV wide. Within that stretch it comes nearest at 0.30 eV, where ε is −99 + 170i along a, 41 + 191i along b and −103 + 172i along c."]}, "run_times": {"this_property": ["r²SCAN single point with independent-particle optics (7 atoms, 360 k-points, 180-point k-mesh for the optics, 120 bands, k·p interpolation between the k-points): 59 s on 4 vCPUs (AMD EPYC)."]}}